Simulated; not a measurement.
{"formula": "ErPd3S4", "space_group": "Pm-3n", "property": "optical response and colour of a metal", "method": {"name": "r²SCAN", "program": "our DFT code", "known_error": "In our tests on 21 metals, its reflectance near 633 nm missed the measured one by 4 percentage points in the median, but by 19 to 28 in copper, TiN and AuAl₂, and in an earlier test by 38 in VN."}, "notes": ["The spectrum is that of independent particles, without local fields or spin–orbit coupling. The free electrons' damping isn't calculated, but taken as 0.1 eV. The transitions between bands are smeared by 0.1 eV, and their lifetimes, which would smooth peaks and dips, are left out.", "A reflectance is a flat surface's at normal incidence, and the colour is that of its mirror reflection in daylight. They and ε are means over polarisations. The film is free-standing and has that mean ε, and the sunlight is AM1.5G. The sphere is far smaller than the wavelength, and a value for a range is a mean over photon energy.", "The 4f electrons of Er are held in the core, so every transition from or to them is missing.", "The lowest plasmon is taken as the first energy at which ε₁ rises through zero with an ε₂ under 2, or under 5 if that zero is sharp. The strongest peak of energy loss can lie far higher. Over 8 eV ε₁ often grazes zero, so the plasmon can be many eV wide, and another zero could have counted. Its energy hasn't been tested against measurement.", "The remaining notes are on the crystal's structure and ground state.", "Er is calculated as trivalent, with its 4f electrons held in the core, so their moment and levels are left out. Its PAW file is pslibrary's, regenerated with an added f projector that was set by agreement with VASP."], "values": {"unscreened_plasma_energy_of_free_electrons_eV": 2.55, "lowest_plasmon_eV": 19.73, "interband_onset_eV": null, "reflectance_percent": {"450 nm": 38, "550 nm": 39, "633 nm": 42, "650 nm": 41}, "permittivity_at_633_nm": {"ε1": 13, "ε2": 13}, "interband_ε2": {"0.5 eV": 23, "0.75 eV": 8.2, "1 eV": 2.5, "1.25 eV": 4.1, "1.5 eV": 6.0, "2 eV": 14, "3 eV": 9.8, "5 eV": 7.7}, "colour_CIELAB": {"L*": 70, "a*": 4, "b*": 3, "C*": 4}, "sunlight_absorbed_by_an_opaque_piece_percent": 62, "daylight_through_a_10_nm_film_percent": 34, "absorption_of_a_small_sphere_in_water_um2_per_um3": {"400 to 700 nm": 13, "700 to 1350 nm": 4.8}, "mean_interband_ε2_from_800_to_2500_nm": 7.4}, "structure": {"cell": {"a": 6.651}, "sites": [["Er", "2a", 0, 0, 0], ["Pd", "6c", 0.25, 0, 0.5], ["S", "8e", 0.25, 0.25, 0.25]], "relaxed_in": "r²SCAN", "starting_structure": "a calculated one from the Materials Project"}, "ground_state": {"method": "r²SCAN", "program": "our DFT code", "energy_above_hull_meV_per_atom": 18, "magnetic_order_without_4f_moments": "none"}, "notes_on_the_results": {"notes": ["The mean ε₁ first rises through zero at 0.94 eV, but with an ε₂ of 3.9 that is too damped to count as a plasmon. With such a loss a zero counts only if its width is under a fifth of its energy, and this one's width is 0.20 eV, which depends on the assumed damping. The lowest zero that is sharp, or has little loss, is the plasmon at 19.73 eV.", "Up to 8 eV, the mean ε₂ of the transitions between bands has local peaks of 15 at 2.1 eV and 10 at 4.6 eV. It is already over 1 at 0.3 eV, the lowest energy that is looked at, so no onset is given. A clear window, in which it stays under 1 just above the plasmon, is looked for only where the plasmon lies under 5 eV.", "Between 0.5 and 5 eV, a small sphere of it in water absorbs with its most prominent peak at 0.89 eV, where its cross-section for each volume is 18 μm² per μm³ and ε is −2.0 + 4.8i. By 5 eV that cross-section has risen further, to 50. The sphere's plasmon needs ε₁ near −3.5 and a small ε₂."]}, "run_times": {"this_property": ["Our DFT code, r²SCAN single point with independent-particle optics (16 atoms, 256 k-points, 126 empty bands): 44 min on 4 vCPUs (AMD EPYC)."]}}